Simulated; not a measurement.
{"formula": "Ti5Zn2Ga", "space_group": "I4/mmm", "property": "electric field gradients and quadrupole couplings", "method": {"name": "r²SCAN", "program": "dft", "known_error": "In our tests on 74 crystals, none a known magnet or with a U, 83 quadrupole couplings lay typically 10% from the measured ones, but small ones can be far off, and in four salts with nearly degenerate d orbitals Fe's Mössbauer splittings were mostly 1.6 to 3 times too large."}, "notes": ["The gradients are for atoms at rest. Vzz is the tensor's principal value of largest size. A coupling is the size of eQVzz/h, for the isotope's tabulated quadrupole moment Q (Stone, IAEA, INDC(NDS)-0833, 2021). A site's number counts its element's sites in the structure's order.", "The gradients are those of the magnetic state, whose order, uneven filling of the orbitals or slight distortion can give a site a gradient or an asymmetry that the structure's symmetry forbids. Where it makes a site's atoms differ, the largest is given. An NQR line leaves out the hyperfine field of that order, which would split it.", "The remaining notes are on the crystal's structure and ground state.", "r²SCAN can give a metal moments that are too large, or that the real one lacks, and can choose the wrong order."], "caution": "Some of these results are doubtful; see the notes after them.", "values": {"sites": {"Ti1": {"Vzz_1e21_V_per_m2": -5.16, "asymmetry": 0.0, "isotope": "49Ti", "quadrupole_coupling_size_MHz": 30.8, "highest_NQR_line_MHz": 6.6}, "Ti2": {"Vzz_1e21_V_per_m2": -2.44, "asymmetry": 0.46, "isotope": "49Ti", "quadrupole_coupling_size_MHz": 14.6, "highest_NQR_line_MHz": 3.06}, "Zn": {"Vzz_1e21_V_per_m2": -4.47, "asymmetry": 0.0, "isotope": "67Zn", "quadrupole_coupling_size_MHz": 13.2, "highest_NQR_line_MHz": 3.96}, "Ga": {"Vzz_1e21_V_per_m2": 1.11, "asymmetry": 0.0, "Vzz_axis": "along c", "isotope": "69Ga", "quadrupole_coupling_size_MHz": 4.61, "highest_NQR_line_MHz": 2.3}}}, "structure": {"cell": {"a": 3.972, "c": 16.081}, "sites": [["Ti", "2a", 0, 0, 0], ["Ti", "8g", 0, 0.5, 0.128], ["Zn", "4e", 0, 0, 0.2503], ["Ga", "2b", 0, 0, 0.5]], "relaxed_in": "r²SCAN", "starting_structure": "a calculated one from the Alexandria database"}, "ground_state": {"method": "r²SCAN", "program": "dft", "energy_above_hull_meV_per_atom": 12, "magnetic_order": "ferrimagnetic", "kind_of_order_is_decided_in_this_method": false}, "notes_on_the_results": {"notes": ["By Löwdin's projections, Ga's p orbital along the axis of Vzz holds 1.00 electrons, and the two across it 0.98 each on average. These counts move charge from anions to cations, so they compare only between sites with like neighbours, and to about 0.03 electron. In our tests an imbalance of under 0.2 electron followed the gradient poorly.", "At Ti1, Ti2 and Zn, a coarser mesh of k-points may change the gradient by up to a quarter, or by 0.04 × 10²¹ V/m² where it is small.", "The remaining notes are on the crystal's structure and ground state.", "The magnetic order is undecided, since the lowest states are too close to rank with confidence."]}, "run_times": {"this_property": ["r²SCAN single point with electric field gradients, 2 runs (8 atoms, spin-polarised): 49 s (1,600 k-points) and 52 s (3,087 k-points) on 16 vCPUs (AMD EPYC).", "r²SCAN single point (8 atoms, 784 k-points, spin-polarised): 76 s on 4 vCPUs (AMD EPYC).", "Together these used 32 vCPU-minutes."]}}